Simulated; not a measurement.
{"step": "MoCl2* + H* → MoCl* + HCl*", "face": "Mo₃Si(110)", "about": "Part of a network of reactions for the thermal atomic layer deposition of Mo3Si on itself. The slab was cut from the crystal at rev-vdW-DF2's lattice (a = 4.891 Å), and is 6.7 Å thick, with its lowest 44% of atoms held and Si outermost. In rev-vdW-DF2 it had the lowest surface energy of 15 endings of 5 low-index faces that aren't polar, each in its smallest cell, at chemical potentials midway between those of the film's equilibria with its two neighbouring solids. In rev-vdW-DF2's tests of this slab with Cl, CO and an adatom, a finer k-mesh than the energies' moved an energy of adsorption by up to 0.008 eV (0.5%), a wider cell (where the site was the same) by 0.005 eV (0.3%), and more held layers by 0.05 eV (3.1%), where the percentages are of those energies' mean size.", "method": "Plane-wave PAW DFT in our DFT code. rev-vdW-DF2 made the structures and vibrations, from starts that learned potentials proposed, and r²SCAN+rVV10, optB88-vdW and RPBE are single points on those structures. optB88-vdW is close kin to rev-vdW-DF2, so their agreement shows little, and RPBE has no dispersion, so it binds large fragments too weakly. A star marks what is adsorbed. Each fragment is alone in its cell on a clean face, where a film that grows is crowded and rough. Energies are electronic, with no zero-point energy unless they say so. The slab is Mo48Si24, with its lowest 32 atoms held, in a cell of 1.35 nm² by 22.5 Å, with a dipole correction. Its k-mesh is 2×2 shifted for structures and 3×3 shifted for energies, which are extrapolated from a Gaussian smearing of 0.2 eV. Each energy had a search for lower electronic states. rev-vdW-DF2's also tested for a magnet, and the other methods have spin only where it found one. Wavenumbers are with the slab held still, so by the reduced mass the stretch of a bond to one of its atoms is too low, by up to about half where that atom is much the lighter. Reactants and products are each at their lowest found, and apart, from runs that aren't among those timed here. Atoms count as bonded within 1.22 times the sum of their covalent radii plus 0.1 Å, and hollows of different stacking aren't told apart.", "search": "The learned potential PET-MAD began 36 scans and 80 guesses with the bonds half made, and refined the lowest, which it also tried at 24 other places. Another learned potential climbed from 32 copies of the lowest tops. DFT tried 5 of the lowest paths, and a lower one may exist. Moves between sites and conformers are taken to be faster than the step. One calculator jumped between all these structures, which is the likely cause of any warning on its trajectory's energy.", "known_errors": ["Against 15 barriers of small molecules on Ru, Rh, Ir and NiAl, derived from measurements (three are those of functionals that match molecular beams, one of them RPBE), the mean absolute error was 0.41 eV (46% of the mean size) in rev-vdW-DF2, 0.50 (55%) in r²SCAN+rVV10, 0.35 (39%) in optB88-vdW and 0.16 (18%) in RPBE. On average rev-vdW-DF2 put the 7 from the gas 0.56 eV (77%) too low, the 5 splittings on the surface 0.29 eV (31%) too low and the 3 recombinations 0.28 eV (22%) too high. In rev-vdW-DF2, 29 differences between them of over 0.2 eV (0.87 on average) were 58% off, and 86% had the right sign. So rev-vdW-DF2 missed our pass mark (0.2 eV and 25%, with differences under 50% off and 85% right in sign). RPBE met it. Trends between faces are barely tested. No measured case had a halogen, a precursor or a large ligand, or was on Mo or a silicide.", "In all 26 whole reactions that were checked against tabulated enthalpies (of metal halides, carbonyls and RuO₄), all four methods put the way from the gaseous precursor to the film too far uphill, by a mean 1.6 to 1.9 eV a molecule (47% to 57% of the mean size). Their spread doesn't show this error, and how it's shared among the steps is unknown.", "A random 162 steps were searched again on PET-MAD alone, about three times as hard and from another seed. In rev-vdW-DF2 its top was over 0.1 eV lower (about 14% of a typical barrier) in 24, and that much higher in 11. Only 10 of the lower ones were converged saddles that lead to the products, and those were at most 0.5 eV lower.", "As a test of the program alone, VASP made r²SCAN+rVV10 single points on the same structures for 1099 steps of smaller fragments without spin. Its barriers differed from our DFT code's by a mean 0.004 eV (0.6% of their mean size), and by at most 0.03."], "outcome": "The top is a saddle that was converged on DFT's forces, with a negative curvature along its mode. DFT relaxations from its two sides gave the structures before and after it. Those could stop at 0.05 eV/Å, so either may be a shelf and no true minimum. The Mo–Cl distance is already 3.01 Å in the minimum before this saddle, which is past what counts as a bond. DFT also followed that first stretch, and its top lies 0.58 eV lower in rev-vdW-DF2, though that is no converged saddle.", "top_above_the_reactants_eV": {"rev-vdW-DF2": 1.12, "r²SCAN+rVV10": 1.18, "optB88-vdW": 1.1, "RPBE": 0.8, "range": "0.38 eV, 36% of their mean size (0.08 eV without RPBE)"}, "reaction_energy_eV": {"rev-vdW-DF2": 1.08, "r²SCAN+rVV10": 1.14, "optB88-vdW": 1.04, "RPBE": 0.68, "range": "0.46 eV, 47% of their mean size (0.10 eV without RPBE)", "signs": "agree"}, "rates": {"about": "By transition-state theory, at kT/h over the highest in free energy of the top and the two sides, with no tunnelling, diffusion or count of equivalent paths. Where two fragments meet, a constant is per site, and is to be multiplied by both coverages. The adsorbate's atoms vibrate harmonically on a rigid slab, with imaginary modes and those under 50 cm⁻¹ raised to that, which understates the entropy of what is loosely bound.", "°C": [200, 300, 400], "forward": {"rev-vdW-DF2_zero_point_change_to_the_top_eV": -0.1, "rev-vdW-DF2_prefactor_over_the_top_at_300_°C_per_s": "6.2e+13", "log10_rate_constant_per_s": {"rev-vdW-DF2": [2.8, 4.8, 6.2], "r²SCAN+rVV10": [2.2, 4.3, 5.8], "optB88-vdW": [3.0, 5.0, 6.4], "RPBE": [6.2, 7.6, 8.6], "range": [4.0, 3.3, 2.8], "range_without_RPBE": [0.8, 0.7, 0.6]}}, "backward": {"rev-vdW-DF2_zero_point_change_to_the_top_eV": -0.08, "rev-vdW-DF2_prefactor_over_the_top_at_300_°C_per_s": "9.1e+11", "log10_rate_constant_per_s": {"rev-vdW-DF2": [12.3, 12.2, 12.2], "r²SCAN+rVV10": [12.3, 12.3, 12.2], "optB88-vdW": [12.2, 12.1, 12.1], "RPBE": [11.5, 11.6, 11.6], "range": [0.8, 0.7, 0.6], "range_without_RPBE": [0.1, 0.2, 0.1]}}}, "in_rev-vdW-DF2": {"apart": {"MoCl2*": "Mo to 4 Mo and 2 Si; Cl to 1 Mo (×2)", "H*": "H to 3 Mo", "MoCl*": "Mo to 3 Mo and 3 Si", "HCl*": "no bond to the slab"}, "along_the_path": {"before": {"eV_against_the_top_on_the_structures_mesh": -0.58, "parting_Mo1–Cl2_Å": 3.01, "forming_Cl2–H4_Å": 2.84, "bonded": "Mo to 3 Mo and 3 Si; Cl to 1 Mo; H to 2 Mo and 1 Si"}, "top": {"eV_against_the_top_on_the_structures_mesh": 0.0, "parting_Mo1–Cl2_Å": 3.83, "forming_Cl2–H4_Å": 1.45, "bonded": "Mo to 3 Mo and 3 Si; Cl to 1 Mo"}, "after": {"eV_against_the_top_on_the_structures_mesh": -0.07, "parting_Mo1–Cl2_Å": 3.94, "forming_Cl2–H4_Å": 1.3, "bonded": "Mo to 3 Mo and 3 Si; Cl to 1 Mo"}}, "at_the_top": {"bonds_to_the_slab_Å": {"Mo1–Mo(s)": [2.43, 2.87, 2.88], "Mo1–Si(s)": [2.55, 2.71, 2.74], "Cl2–Mo(s)": [2.79]}, "own_bonds_Å": {"Mo1–Cl3": 2.29, "Cl2–H4": 1.45}, "bader_charge_e": -0.17, "bader_charges_e": {"Mo1": 0.6, "Cl2": -0.4, "Cl3": -0.52, "H4": 0.16}, "work_function_eV": {"clean": 4.7, "with_it": 5.21}, "d_band_centre_of_the_bonded_atoms_when_clean_eV": -0.34, "largest_move_of_a_slab_atom_Å": 0.16, "wavenumbers_cm-1": "104i 36 46 60 96 130 150 181 326 374 392 1154", "structure_Å": "Mo1 0.00 0.00 0.93; Cl2 -3.52 -0.76 2.25; Cl3 0.26 0.08 3.20; H4 -4.38 0.01 1.38; Mo(s) 0.60 -1.27 -1.58; Mo(s) -1.44 0.16 -1.56; Mo(s) 1.05 1.52 -0.65; Si(s) 2.53 -0.49 0.09; Si(s) -1.34 2.24 0.10; Si(s) -1.38 -1.96 0.05; Mo(s) -3.84 -1.12 -0.49"}}, "run_times": ["a search for a fragment's poses with the learned potential PET-MAD (75 atoms): 245 s on 16 vCPUs (AMD EPYC).", "a search for a step's saddles with the learned potential PET-MAD (76 atoms): 3,526 s on 16 vCPUs (AMD EPYC).", "rev-vdW-DF2 search for a saddle and its ends in our DFT code, with the learned potential PET-MAD choosing the steps, 3 runs (76 atoms): 580 to 4,345 s each on 16 vCPUs (AMD EPYC).", "rev-vdW-DF2 relaxation of a slab in our DFT code (72 atoms): 31 s on 16 vCPUs (AMD EPYC).", "rev-vdW-DF2 single point on a slab in our DFT code, with a search for lower electronic states, 3 runs (72 to 76 atoms): 19 to 413 s each on 16 vCPUs (AMD EPYC).", "r²SCAN+rVV10 single point on a slab in our DFT code, with a search for lower electronic states, 2 runs (72 to 76 atoms): 95 to 237 s each on 16 vCPUs (AMD EPYC, Intel Xeon).", "optB88-vdW single point on a slab in our DFT code, with a search for lower electronic states, 2 runs (72 to 76 atoms): 30 to 53 s each on 16 vCPUs (AMD EPYC).", "RPBE single point on a slab in our DFT code, with a search for lower electronic states, 2 runs (72 to 76 atoms): 39 to 45 s each on 16 vCPUs (AMD EPYC).", "searches for saddles and their ends with a learned potential, and not DFT (76 atoms): 24 s on one shared H100.", "rev-vdW-DF2 force constants of an adsorbate by finite differences in our DFT code (76 atoms): 439 s on 16 vCPUs (AMD EPYC)."]}